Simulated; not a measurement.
{"title": "HF breaking the last Si–C back bond of (*CH₂)SiF₂(CH₃), with NH₃ as the proton's relay, on α-cristobalite SiO₂(101) with 4.9 single silanols per nm²", "sort": "cleavage of the last back bond", "process": "chemical etching, by neutral molecules or atoms in a vacuum, with no ions, light or solvent", "equation": "(*CH₂)SiF₂(CH₃) + HF(g) + NH₃(g) → *CH₃ + NH₃(g) + SiF₃(CH₃)(g)", "notation": "A star marks an atom that is bound to the rest of the solid, a dot a dangling bond, and (g) one molecule or atom in the gas.", "surface": "α-cristobalite SiO₂(101) with 4.9 single silanols per nm². In place of one OH, a further Si atom with CH₃, F and F was bound to the surface through CH₂.", "molecules": ["HF, hydrogen fluoride", "NH₃, ammonia"], "series": [{"series": "A molecule breaks one of a surface atom's bonds (the etchant: HF; the surface: α-cristobalite SiO₂(101) with 4.9 single silanols per nm²; the site: 1; the bond: to *CH₂ (a back bond); the atom's end groups: F₂(CH₃); the atom's bonds to the solid: 1; the added atom: Si through CH₂)", "what_changes": "the proton's relay", "here": "NH₃"}, {"series": "A molecule breaks one of a surface atom's bonds (the etchant: HF; the proton's relay: NH₃; the surface: α-cristobalite SiO₂(101) with 4.9 single silanols per nm²; the site: 1; the bond: to *CH₂ (a back bond); the atom's bonds to the solid: 1; the added atom: Si through CH₂)", "what_changes": "the atom's end groups", "here": "F₂(CH₃)"}], "method": {"slab": "The slab was cut from the bulk crystal, with two sheets of tetrahedra. Its lowest layers are held at the bulk's places, and their cut bonds are capped with H. Its top was annealed with the learned potential PET-MAD-S 1.6, and r²SCAN+rVV10 then chose among several forms. For this record DFT relaxed all but the 40 held atoms of the slab's 120 (Si₃₃C₂H₂₀O₆₃F₂), in a periodic cell of 12.86 by 12.86 Å at 99° (1.63 nm²) that is 27.5 Å high. The cell's sides and the held atoms' places were set beforehand, with our DFT code, another plane-wave PAW code.", "dft": "Plane-wave PAW DFT in VASP 6.6.1, with a cutoff of 500 eV, the Γ point alone, Gaussian smearing of 0.01 eV and a dipole correction. Each gas is one molecule in a box, at the same cutoff. The PAW datasets are VASP's C_GW_new, F_GW_new, H_GW, N_GW_new, O_GW_new and Si, whose projectors are applied in real space on slabs. Structures were converged on r²SCAN+rVV10's own forces, to 0.03 eV/Å unless a doubt says otherwise, by our optimiser, in which a learned potential only chooses the next point. Each energy is then a single point from a fresh start, with its total moment held at a whole number. Where a closed shell on a slab had orbitals that polarise easily, or a narrow gap, a start with opposed moments was tried too, and a triplet if that won, if the gap was narrow or, in r²SCAN+rVV10, if one atom had filled and empty levels close together. A molecule with a small gap was tried at other total moments. Other methods began from r²SCAN+rVV10's moments, and on a slab kept an open shell's total. The lowest state is given, and that search can miss a lower one. The values in HSE06-D3(BJ), rev-vdW-DF2 and RPBE are such single points on r²SCAN+rVV10's structures, and not those methods' own minima or saddles. RPBE has no dispersion term, so can put a state that dispersion binds, as it does a large adsorbed molecule, far too high. Short launches in RPBE start each run, seed its spins, and print the charges of r²SCAN+rVV10's orbitals, which they then hold still. Their energies and forces, of which VASP can warn, aren't used. HSE06's exact exchange is on VASP's coarser grid (PRECFOCK = Fast), which by an estimate puts about 1% of such cases off by 0.02 to 0.05 eV, or over 10% of a small value.", "search": "Paths were searched with the potential PET-MAD (PET-MAD-S 1.6, learned from r²SCAN without spin), with D3(BJ) added. From 1 choice of reacting atoms it relaxed 156 poses with the bonds half made, tried to climb from 6 of them to saddles, and drove the bonds from 16 other starts, and found 18 paths, repeats included. 3 of the lowest paths were then tried in DFT. The record gives one that runs downhill from the gas if there is one, and otherwise the lowest, preferring those without side reactions. Each saddle has a negative curvature in DFT, and was followed down on both sides. A lower path, or another reaction altogether, may exist. Any barrier between the gas and the path's start wasn't searched for in DFT. Beside those counts, a second search from 27 new starts, with another learned potential, offered DFT one further path. The lowest product was also sought by a second search, from new starts. Adsorbed forms were then sought again, by 234 relaxations on PET-MAD, this time also keeping those in which a proton passes to a base. DFT relaxed 2 of the new forms, which gave the adsorbed complex.", "clusters": "A value “on a cluster” is the slab's in HSE06-D3(BJ), plus the named method's less HSE06-D3(BJ)'s on C2H12F3NSi2, which is cut from each structure around the reacting atoms, with H on its 3 cut bonds. A gas is its own cluster. Those runs are PySCF's, all-electron and scalar-relativistic (X2C), with density fitting and no counterpoise correction. The functionals are in x2c-TZVPPall with added diffuse functions, and the VV10 and rVV10 terms are evaluated on densities that were converged without them. CCSD(T) is on restricted Hartree–Fock orbitals in x2c-TZVPPall, with a frozen core, and without the empty natural orbitals that MP2 and HSE06 hardly fill. MP2 adds those orbitals and the step to x2c-QZVPPall with diffuse functions, without extrapolating. Whatever the cluster leaves out, such as most of a molecule's binding by dispersion, stays the hybrid's. As a test of the cut, the change from r²SCAN+rVV10 to HSE06-D3(BJ) in the reaction energy differs by 0.03 eV between cluster and slab, or 2% of that value. In six steps of deposition, ωB97M-V's values on a cluster lay a mean 0.07 eV (6%) from its values on the whole slab in our DFT code, mostly binding more, and 0.19 eV (25%) for one adsorption.", "zero_point_terms": "They are harmonic, from the vibrations of 17 atoms at and around the reacting bonds, with all the others held. DFT's are from central differences of 0.03 Å, which soften the turning of an X–H, so that a free H₂'s or HF's reads up to about 200i cm⁻¹. "}, "known_errors": ["Where 17 saddles from the same search were set against experiments, mostly for small molecules on silicon and metals, r²SCAN+rVV10's energy from the gas was off by 0.38 eV on average (70% of their mean size), and too low in 16. Against seven measured activation energies of eliminations from silanes, halodisilanes and germanes in the gas, r²SCAN+rVV10 with zero-point terms was off by 0.18 eV on average (8%), and missed our mark on the changes between like reactions (0.28 eV off, or about 100% of their mean size). On those molecules ωB97M-V (7%) and CCSD(T) (5%) met our marks. The highest step of one atom's removal didn't predict the measured activation energies of eight whole etches of Si and SiO₂, and missed our mark. Three of those, all by halogens or their atoms, had a stage for which no path to a stable product was found, and the other five were off by 0.8 eV on average (about 80%). These checks, and any counts of repeated searches, are from calculations in our DFT code, another code. The quickest 26 of 28 steps that were searched afresh in both codes had the same sort of outcome, though in one a search found only a part of the path. Their r²SCAN+rVV10 barriers and other energies differed by a mean 0.018 eV (under 2%), and by at most 0.05 eV but for two reaction energies (0.13 and 0.28 eV), whose searches probably found different products. The other 2 weren't compared.", "In a random 44 steps with a whole barrier, a harder search from another seed moved that by a mean 0.04 eV (3%), and lowered no highest saddle by over 0.05 eV, but in two it found only a barrier 0.3 or 0.5 eV (5 or 48%) higher. Of eight with a partial or stray path, it lowered one by 1.05 eV (75% of those barriers' mean). Of 11 with no barrier, it gave a saddle in one. ", "Energies are electronic ones, extrapolated to no smearing, with no zero-point, thermal or entropy terms and no spin–orbit coupling. They hold for this slab and coverage, and the slab's size wasn't varied for this case.", "A lower adsorbed form may still lie nearby. "], "doubts": ["Some of these results are doubtful; see the notes after them."], "reacting_bonds": {"mechanism_searched": "The reacting Si atom gains F, and the C atom from which it parts gains H. The proton goes by way of NH₃, which takes it and gives up one of its own.", "site_and_mechanism": "by a relay", "bonds_to_form": ["Si112–F121", "N123–H122", "C111–H124"], "bonds_to_break": ["F121–H122", "N123–H124", "Si112–C111"]}, "outcome": "One saddle was found on the path.", "values": [{"quantity": "barrier, for a later part of the step", "definition": "The energy of the saddle less that of the adsorbed complex. The path itself starts 0.82 eV above the latter, and no barrier between those two was calculated.", "eV": {"r²SCAN+rVV10": 1.66, "CCSD(T) on a cluster": 1.79, "HSE06-D3(BJ)": 1.79, "rev-vdW-DF2": 1.71, "RPBE": 1.81, "ωB97M-V on a cluster": 1.77}, "agreement": "The slab's 3 methods with dispersion span 0.13 eV, or 8% of r²SCAN+rVV10's value.", "zero_point_term_to_add_eV": {"r²SCAN+rVV10": -0.09}}, {"quantity": "saddle's energy from the gas, for a later part of the step", "definition": "The energy of the saddle less that of the reactants apart. It's negative where the saddle lies below the gas's level.", "eV": {"r²SCAN+rVV10": -0.13, "CCSD(T) on a cluster": 0.29, "HSE06-D3(BJ)": 0.14, "rev-vdW-DF2": 0.04, "RPBE": 0.99, "ωB97M-V on a cluster": 0.18}, "agreement": "The slab's 3 methods with dispersion disagree on the sign, and span 0.27 eV, or 208% of r²SCAN+rVV10's value. RPBE, without dispersion, has the opposite sign to r²SCAN+rVV10. CCSD(T) on a cluster has the opposite sign to r²SCAN+rVV10. ωB97M-V on a cluster has the opposite sign to r²SCAN+rVV10.", "zero_point_term_to_add_eV": {"r²SCAN+rVV10": 0.13}}, {"quantity": "reverse barrier, for a part of the step", "definition": "The energy of the saddle less that of the path's end.", "eV": {"r²SCAN+rVV10": 2.05, "CCSD(T) on a cluster": 2.43, "HSE06-D3(BJ)": 2.18, "rev-vdW-DF2": 2.09, "RPBE": 2.67, "ωB97M-V on a cluster": 2.28}, "agreement": "The slab's 3 methods with dispersion span 0.13 eV, or 6% of r²SCAN+rVV10's value.", "zero_point_term_to_add_eV": {"r²SCAN+rVV10": -0.05}}, {"quantity": "adsorption energy", "definition": "The energy of the adsorbed complex less that of the reactants apart. It's negative where the gas binds, and includes a proton's move to a base. Only places near the reacting sites were searched.", "eV": {"r²SCAN+rVV10": -1.79, "CCSD(T) on a cluster": -1.49, "HSE06-D3(BJ)": -1.66, "rev-vdW-DF2": -1.67, "RPBE": -0.83, "ωB97M-V on a cluster": -1.59}, "agreement": "The slab's 3 methods with dispersion agree on the sign, and span 0.13 eV, or 7% of r²SCAN+rVV10's value. RPBE, without dispersion, has the same sign as r²SCAN+rVV10.", "zero_point_term_to_add_eV": {"r²SCAN+rVV10": 0.23}}, {"quantity": "reaction energy", "definition": "The energy of the products apart less that of the reactants apart. It's negative where the step releases energy. The surface after was relaxed from this path's end, and may not be in its lowest form.", "eV": {"r²SCAN+rVV10": -1.19, "CCSD(T) on a cluster": -1.14, "HSE06-D3(BJ)": -1.02, "rev-vdW-DF2": -1.1, "RPBE": -1.48, "ωB97M-V on a cluster": -1.1}, "agreement": "The slab's 3 methods with dispersion agree on the sign, and span 0.17 eV, or 14% of r²SCAN+rVV10's value. RPBE, without dispersion, has the same sign as r²SCAN+rVV10.", "zero_point_term_to_add_eV": {"r²SCAN+rVV10": 0.07}}, {"quantity": "reaction energy before anything leaves", "definition": "The energy of the path's end less that of the reactants apart.", "eV": {"r²SCAN+rVV10": -2.18, "CCSD(T) on a cluster": -2.14, "HSE06-D3(BJ)": -2.05, "rev-vdW-DF2": -2.04, "RPBE": -1.68, "ωB97M-V on a cluster": -2.1}, "agreement": "The slab's 3 methods with dispersion agree on the sign, and span 0.14 eV, or 6% of r²SCAN+rVV10's value. RPBE, without dispersion, has the same sign as r²SCAN+rVV10.", "zero_point_term_to_add_eV": {"r²SCAN+rVV10": 0.18}}, {"quantity": "desorption energy of what leaves", "definition": "The energy of the products apart less that of the path's end. It includes the surface's relaxation afterwards, and no barrier to it was searched for.", "eV": {"r²SCAN+rVV10": 0.99, "CCSD(T) on a cluster": 1.0, "HSE06-D3(BJ)": 1.03, "rev-vdW-DF2": 0.94, "RPBE": 0.2, "ωB97M-V on a cluster": 1.0}, "agreement": "The slab's 3 methods with dispersion agree on the sign, and span 0.09 eV, or 9% of r²SCAN+rVV10's value. RPBE, without dispersion, has the same sign as r²SCAN+rVV10.", "zero_point_term_to_add_eV": {"r²SCAN+rVV10": -0.11}}], "notes": ["In the adsorbed complex a proton is already shared or has passed to a base, and no other bond has changed. That is the lowest state found before the highest saddle.", "A separate search over sites and conformers found no product of this equation alone that lies more than 0.05 eV below this path's.", "No rate is given, since the barrier or the vibrations that were calculated don't support one."], "states": {"about": "All of these are r²SCAN+rVV10's, unless a key names another method. An atom's number is its place in the cell, and a bonded neighbour is any atom within about 1.3 times the sum of the covalent radii, which at a saddle can be a mere contact. Energies count from the surface before the step, with any arriving gas far away. An imaginary wavenumber is from DFT's curvature along a direction that the optimiser's model gave, so its size is roughly a lower limit. Stiff vibrations are the harmonic ones above 1300 cm⁻¹, of the atoms around the reacting bonds alone. A slab's gap and edges are those of the whole thin slab at its k-points, surface states and underside included, so they aren't the material's own. Where a molecule has no bound empty level, its LUMO is a state of its box. The dipole is the whole cell's, and is positive where its positive end is on top. Bader's charges are from VASP's smooth valence density, in basins that critic2 found, and in tests lay up to 0.23 e from those of our DFT code (about 6% of Si's, and 10% of H's). ", "in_order": [{"state": "the surface before the step", "is": "a minimum", "lengths_Å": {"Si112–C111": 1.84}, "stiff_vibrations_per_cm": [1367, 1435, 1436, 3024, 3026, 3082, 3108, 3118], "bonded_neighbours_Å": {"C111": "H119 1.10, H120 1.10, Si81 1.84, Si112 1.84", "Si112": "F118 1.59, F117 1.61, C113 1.84, C111 1.84"}, "bader_charges_e": {"C111": -1.47, "Si112": 3.02}, "gap_eV": {"r²SCAN+rVV10": 6.54, "HSE06-D3(BJ)": 7.41}, "band_edges_from_the_vacuum_eV": {"r²SCAN+rVV10": {"highest_filled": -8.05, "lowest_empty": -1.51}, "HSE06-D3(BJ)": {"highest_filled": -8.8, "lowest_empty": -1.4}}, "dipole_e_Å": -0.04, "angles_deg": {"Si112–C111–Si81": 113}}, {"state": "the first arriving gas", "is": "a molecule of HF", "lengths_Å": {"F121–H122": 0.92}, "stiff_vibrations_per_cm": [4055], "bonded_neighbours_Å": {"F121": "H122 0.92", "H122": "F121 0.92"}, "bader_charges_e": {"F121": -0.77, "H122": 0.77}, "homo_lumo_gap_eV": {"r²SCAN+rVV10": 9.72, "HSE06-D3(BJ)": 10.73}}, {"state": "the second arriving gas", "is": "a molecule of NH₃", "lengths_Å": {"N123–H124": 1.01}, "stiff_vibrations_per_cm": [1663, 1665, 3449, 3570, 3574], "bonded_neighbours_Å": {"N123": "H125 1.01, H124 1.01, H126 1.01", "H124": "N123 1.01"}, "bader_charges_e": {"N123": -1.23, "H124": 0.41}, "homo_lumo_gap_eV": {"r²SCAN+rVV10": 6.21, "HSE06-D3(BJ)": 6.75}}, {"state": "the adsorbed complex", "is": "a minimum off the path, the lowest that was found before the step's heavy atoms react, which may lie at another site", "energy_eV": -1.79, "lengths_Å": {"N123–H122": 1.09, "F121–H122": 1.46, "N123–H124": 1.03, "F121–H109": 1.61, "F121–H103": 1.69}, "bonded_neighbours_Å": {"H103": "O99 0.98", "H109": "O106 0.99", "F121": "none", "H122": "N123 1.09", "N123": "H125 1.02, H126 1.02, H124 1.03, H122 1.09", "H124": "N123 1.03"}, "bader_charges_e": {"H103": 0.72, "H109": 0.73, "F121": -0.81, "H122": 0.62, "N123": -1.33, "H124": 0.54, "sum over the atoms from the gas": 0.05}, "gap_eV": {"r²SCAN+rVV10": 6.47, "HSE06-D3(BJ)": 7.48}, "dipole_e_Å": 0.12}, {"state": "the path's start", "is": "a minimum", "energy_eV": -0.97, "lengths_Å": {"Si112–F121": 1.74, "N123–H122": 1.04, "C111–H124": 2.87, "F121–H122": 3.39, "N123–H124": 1.05, "Si112–C111": 1.97}}, {"state": "the saddle", "is": "a saddle", "energy_eV": -0.13, "lengths_Å": {"Si112–F121": 1.62, "N123–H122": 1.02, "C111–H124": 1.49, "F121–H122": 2.69, "N123–H124": 1.25, "Si112–C111": 2.46}, "angles_deg": {"H122–F121–Si112": 109, "C111–Si112–F121": 83, "F121–H122–N123": 96, "H124–N123–H122": 110, "N123–H124–C111": 165, "Si112–C111–H124": 74}, "imaginary_wavenumber_per_cm": 894, "bonded_neighbours_Å": {"C111": "H120 1.09, H119 1.10, Si81 1.83", "Si112": "F118 1.60, F121 1.62, F117 1.65, C113 1.84", "F121": "Si112 1.62", "H122": "N123 1.02", "N123": "H125 1.01, H126 1.02, H122 1.02, H124 1.25", "H124": "N123 1.25"}, "bader_charges_e": {"C111": -1.18, "Si112": 3.07, "F121": -0.87, "H122": 0.52, "N123": -1.31, "H124": 0.46}, "gap_eV": {"r²SCAN+rVV10": 4.78, "HSE06-D3(BJ)": 5.49}, "dipole_e_Å": 0.15}, {"state": "the path's end", "is": "a minimum", "energy_eV": -2.18, "lengths_Å": {"Si112–F121": 1.58, "N123–H122": 1.02, "C111–H124": 1.09, "F121–H122": 6.19, "N123–H124": 2.82, "Si112–C111": 4.38}, "bonded_neighbours_Å": {"C111": "H120 1.09, H124 1.09, H119 1.09, Si81 1.83", "Si112": "F118 1.58, F121 1.58, F117 1.60, C113 1.81", "F121": "Si112 1.58", "H122": "N123 1.02", "N123": "H125 1.01, H122 1.02, H126 1.02", "H124": "C111 1.09"}, "bader_charges_e": {"C111": -0.72, "Si112": 3.14, "F121": -0.84, "H122": 0.46, "N123": -1.32, "H124": 0.04}, "gap_eV": {"r²SCAN+rVV10": 6.01, "HSE06-D3(BJ)": 6.92}, "dipole_e_Å": 0.19}, {"state": "the surface after the step", "is": "a minimum", "lengths_Å": {"C111–H124": 1.09}, "stiff_vibrations_per_cm": [1432, 1441, 3029, 3112, 3119], "bonded_neighbours_Å": {"C111": "H124 1.09, H120 1.09, H119 1.09, Si81 1.83", "H124": "C111 1.09"}, "bader_charges_e": {"C111": -0.66, "H124": 0.05}, "gap_eV": {"r²SCAN+rVV10": 6.63, "HSE06-D3(BJ)": 7.56}, "band_edges_from_the_vacuum_eV": {"r²SCAN+rVV10": {"highest_filled": -7.99, "lowest_empty": -1.36}, "HSE06-D3(BJ)": {"highest_filled": -8.84, "lowest_empty": -1.28}}, "dipole_e_Å": 0.14}, {"state": "the first leaving gas", "is": "a molecule of NH₃", "lengths_Å": {"N123–H122": 1.01}, "stiff_vibrations_per_cm": [1661, 1662, 3443, 3564, 3565], "bonded_neighbours_Å": {"H122": "N123 1.01", "N123": "H126 1.01, H125 1.01, H122 1.01"}, "bader_charges_e": {"H122": 0.39, "N123": -1.2}, "homo_lumo_gap_eV": {"r²SCAN+rVV10": 6.21, "HSE06-D3(BJ)": 6.76}}, {"state": "the second leaving gas", "is": "a molecule of SiCH₃F₃", "lengths_Å": {"Si112–F121": 1.58}, "stiff_vibrations_per_cm": [1442, 1444, 3043, 3128, 3131], "bonded_neighbours_Å": {"Si112": "F118 1.58, F121 1.58, F117 1.58, C113 1.82", "F121": "Si112 1.58"}, "bader_charges_e": {"Si112": 3.17, "F121": -0.84}, "homo_lumo_gap_eV": {"r²SCAN+rVV10": 8.92, "HSE06-D3(BJ)": 9.4}}]}, "structures": {"about": "Positions in Å of the reacting groups and the atoms that hold them, with the vacuum along +z. The minima and saddles are r²SCAN+rVV10's. The slab is periodic in its plane, so two bonded atoms may be printed a cell apart.", "the path's start": "Si81 5.13 12.37 12.84; C111 4.75 11.56 14.43; Si112 3.98 12.56 15.94; C113 5.39 13.77 16.16; H114 5.40 14.22 17.16; H115 6.36 13.33 15.95; H116 5.25 14.59 15.44; F117 3.03 13.21 17.13; F118 3.96 11.11 16.80; H119 4.05 10.77 14.12; H120 5.65 11.05 14.79; F121 2.65 12.94 14.89; H122 2.19 9.58 14.91; N123 2.87 9.04 15.50; H124 3.32 9.74 16.13; H125 2.38 8.33 16.03; H126 3.60 8.61 14.90", "the saddle": "Si81 5.23 12.30 12.88; C111 5.11 11.62 14.58; Si112 3.69 13.23 15.79; C113 4.95 14.50 15.36; H114 4.93 15.25 16.16; H115 5.97 14.15 15.21; H116 4.63 15.01 14.45; F117 2.59 14.27 16.46; F118 3.86 12.27 17.05; H119 5.42 10.57 14.43; H120 5.94 12.01 15.18; F121 2.57 12.70 14.74; H122 2.29 10.05 15.05; N123 3.21 9.90 15.47; H124 3.99 10.82 15.15; H125 3.13 9.84 16.48; H126 3.62 9.04 15.10", "the path's end": "Si81 5.10 12.33 12.82; C111 4.91 11.55 14.47; Si112 3.90 15.11 16.79; C113 4.97 15.33 15.35; H114 5.22 16.39 15.19; H115 5.91 14.78 15.46; H116 4.48 14.97 14.44; F117 2.43 15.69 16.52; F118 4.42 15.86 18.08; H119 5.84 11.04 14.75; H120 4.67 12.28 15.24; F121 3.69 13.60 17.19; H122 1.61 8.14 15.14; N123 2.25 8.90 15.37; H124 4.10 10.82 14.45; H125 2.30 8.94 16.38; H126 3.16 8.63 15.03"}, "notes_on_the_results": {"doubts": ["The path's start lies 0.82 eV above the adsorbed complex. No path up to it was converged, so a higher saddle may lie there.", "At the path's start F121–H122 parted already. No saddle was located for that, and one may lie higher."]}, "run_times": ["relaxations with the learned potential PET-MAD and D3(BJ) (120 atoms): 167 s on 8 vCPUs (Intel Xeon).", "search for the step's paths with the learned potential PET-MAD and D3(BJ) (126 atoms): 4,368 s on 16 vCPUs (AMD EPYC).", "starts for a second search with the learned potential PET-MAD and D3(BJ) (126 atoms): 372 s on 8 vCPUs (AMD EPYC).", "searches for saddles and their ends with a learned potential, and not DFT (126 atoms): 61 s on one shared H100.", "single points on a second search's paths with the learned potential PET-MAD and D3(BJ) (126 atoms): 273 s on 4 vCPUs (AMD EPYC).", "search for the lowest product with the learned potential PET-MAD and D3(BJ), 2 runs (122 to 126 atoms): 408 to 548 s each on 16 vCPUs (AMD EPYC).", "first guesses at the step's saddles with the learned potential PET-MAD and D3(BJ) (122 atoms): 270 s on 16 vCPUs (Intel Xeon).", "relaxations with a learned potential, and not DFT (114 atoms): 30 s on one shared H100.", "checks of the proposed structures with the learned potential PET-MAD and D3(BJ) (122 atoms): 51 s on 8 vCPUs (AMD EPYC).", "search for adsorbed complexes with the learned potential PET-MAD and D3(BJ), 2 runs (126 atoms): 892 to 1,079 s each on 16 vCPUs (AMD EPYC, Intel Xeon).", "single points of a molecule or a capped cluster in HSE06-D3(BJ), ωB97M-V, r²SCAN+rVV10, in a triple-zeta basis, in PySCF, 9 runs (2 to 20 atoms): 8 to 139 s each on 8 vCPUs (AMD EPYC, Intel Xeon).", "CCSD(T) of a molecule or a capped cluster in a triple-zeta basis, with MP2 in a quadruple-zeta one, in PySCF, 6 runs (2 to 14 atoms): 7 to 139 s each on 8 vCPUs (AMD EPYC, Intel Xeon).", "CCSD(T) of a molecule or a capped cluster in a triple-zeta basis, with MP2 in a quadruple-zeta one, in PySCF, 3 runs (20 atoms): 354 to 603 s each on 16 vCPUs (AMD EPYC)."]}